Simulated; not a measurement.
{"formula": "Na4PbGe2S6", "space_group": "C2", "property": "spin–orbit splittings at the band edges", "method": {"name": "r²SCAN with spin–orbit coupling", "program": "dft", "known_error": "In our tests on 11 semiconductors with no atom heavier than tellurium, r²SCAN's split-off energies were typically 5% under the measured ones (in Carrier and Wei, arXiv:cond-mat/0403409), while its gaps are usually too narrow, and its spin splittings have had only one test against measurement (Sakano et al., arXiv:1205.3005)."}, "notes": ["The bands, and so the gap, were made self-consistent with spin–orbit coupling, with no atom moved.", "Coordinates of k are in the reciprocal axes of the conventional cell.", "The remaining notes are on the crystal's structure and ground state.", "The gap in r²SCAN is typically 20 to 30% too narrow, by our tests.", "With spin–orbit coupling a gap in r²SCAN is usually too narrow, so it needn't be nearer the real one than the gap without."], "values": {"r²SCAN_gap_without_the_coupling_eV": 2.36, "r²SCAN_gap_with_the_coupling_eV": 2.07, "valence_top_at": "near k = (0, 0.12, 0.5)", "conduction_bottom_at": "near k = (0.31, 1, −0.17)", "valence_spin_splitting_meV": 2, "valence_spin_splitting_coefficient_α_eV_Å": "under 0.05", "conduction_spin_splitting_meV": 420}, "measured": ["Measured on Na8Pb2(Ge2S6)2 (monoclinic): band gap 2.43 eV."], "structure": {"cell": {"a": 6.838, "b": 11.801, "c": 7.715, "beta": 107.12}, "sites": [["Na", "2a", 0, 0, 0], ["Na", "2a", 0, 0.3213, 0], ["Na", "2a", 0, 0.6449, 0], ["Na", "2b", 0, 0.4883, 0.5], ["Pb", "2b", 0, 0.1572, 0.5], ["Ge", "4c", 0.0524, 0.8223, 0.6629], ["S", "4c", 0.2265, 0.8229, 0.2455], ["S", "4c", 0.2403, 0.9774, 0.7535], ["S", "4c", 0.2375, 0.6659, 0.7523]], "relaxed_in": "r²SCAN", "starting_structure": "a calculated one from the Materials Project"}, "ground_state": {"method": "r²SCAN", "program": "dft", "energy_above_hull_meV_per_atom": 0, "magnetic_order": "none"}, "notes_on_the_results": {"notes": ["Without the coupling, neither edge is a threefold level that lies clear of the other bands, so no split-off energy is given.", "Spins at the valence edge: the band's two branches lie 1.6 meV apart. The edge lies 0.067 Å⁻¹ from the zone-boundary point k = (0, 0, 0.5), where time reversal makes them meet, and 1.2 meV higher than the band there. Near that point they have no splitting that is linear in k, or one with a coefficient under 0.05 eV Å. The fit gives about 0.013, which is too small to be resolved here.", "Spins at the conduction edge: the band's two branches lie 417 meV apart, with their spins roughly along [1 0 2]. The edge is a valley away from the k-points at which time reversal makes them meet, so it has no linear coefficient. Of such points the band comes nearest to the edge at the zone-boundary point k = (0, 0, 0.5), 145 meV higher, near which its branches part by 2αk, with α of 0.33 eV Å along [0 0 1], 0.12 along [0 1 0], and next to nothing at right angles to both."]}, "run_times": {"this_property": ["r²SCAN+SOC single point with band energies (13 atoms, 32 k-points, with a search for the band edges over many further k-points): 43 s on 16 vCPUs (AMD EPYC)."]}}